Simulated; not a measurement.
{"formula": "TlZnAsO4", "space_group": "P2_1", "property": "band gap under pressure", "method": {"name": "r²SCAN, from cells of slightly less and more volume with the shape and atoms relaxed, at 0 K", "program": "dft", "known_error": "In our tests of r²SCAN on nine mostly stiff crystals without moments, the gap's dE/d ln V was on average 1.0 eV from the measured one and its dE/dP 7 meV per GPa, though a soft crystal's error per GPa can be many times that."}, "notes": ["The slopes leave out spin–orbit coupling, which can change them.", "The remaining notes are on the crystal's structure and ground state.", "The gap in r²SCAN is typically 20 to 30% too narrow, by our tests.", "With spin–orbit coupling a gap in r²SCAN is usually too narrow, so it needn't be nearer the real one than the gap without."], "caution": "Some of these results are doubtful; see the notes after them.", "values": {"gap_slope_with_pressure_meV_per_GPa": -59.9, "gap_slope_with_log_volume_eV": 2.49, "least_direct_gap_slope_with_log_volume_eV": null, "hydrostatic_bulk_modulus_GPa": 41.6}, "structure": {"cell": {"a": 8.949, "b": 5.645, "c": 8.924, "beta": 91.25}, "sites": [["Tl", "2a", 0.0023, 0, 0.3243], ["Tl", "2a", 0.4972, 0.9659, 0.1874], ["Zn", "2a", 0.172, 0.9521, 0.9268], ["Zn", "2a", 0.3218, 0.4826, 0.4012], ["As", "2a", 0.19, 0.4561, 0.0647], ["As", "2a", 0.313, 0.9817, 0.6009], ["O", "2a", 0.0209, 0.4902, 0.9776], ["O", "2a", 0.1713, 0.3922, 0.2483], ["O", "2a", 0.1799, 0.8779, 0.716], ["O", "2a", 0.2772, 0.2717, 0.5661], ["O", "2a", 0.2853, 0.2378, 0.9782], ["O", "2a", 0.2854, 0.7117, 0.0415], ["O", "2a", 0.3015, 0.8231, 0.44], ["O", "2a", 0.4821, 0.9533, 0.6875]], "relaxed_in": "r²SCAN", "starting_structure": "a calculated one from the Materials Project"}, "ground_state": {"method": "r²SCAN", "program": "dft", "energy_above_hull_meV_per_atom": 0, "band_gap_eV": 3.77, "band_gap_with_spin_orbit_eV": 3.64, "magnetic_order": "none"}, "notes_on_the_results": {"notes": ["With 2% less and more volume (steps of 0.02 in ln V), and the shape and atoms relaxed, the pressure changes by +0.87 and −0.79 GPa, which is a bulk modulus of 41.6 GPa. Each 1% of volume changes a by 0.25%, b by 0.24% and c by 0.52%, and the angles too.", "The r²SCAN gap changes by −53 meV when squeezed and by +47 meV when stretched, so dE/d ln V is 2.49 eV and dE/dP is −59.9 meV per GPa.", "The least direct gap changes by −68 meV when squeezed and by +46 meV when stretched. Those make no single slope. The squeezed side alone gives a dE/d ln V of 3.38 eV and the stretched side 2.28, and neither counts as a result."]}, "run_times": {"this_property": ["r²SCAN relaxation in a fixed cell, 9 runs (28 atoms, 90 k-points): from 38 s (1 step) to 1.8 min (5 steps) on 16 vCPUs (Intel Xeon), summing to 11 min.", "r²SCAN single point with band energies, 3 runs (28 atoms, 24 k-points, bands at 37 k-points): 24 to 56 s each on 16 vCPUs (Intel Xeon), summing to 1.8 min.", "Together these used 3.4 vCPU-hours."]}}